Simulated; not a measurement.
{"formula": "NbSe5", "space_group": "Cmcm", "property": "plasma frequency and Fermi velocity", "method": {"name": "r²SCAN+rVV10", "program": "The DFT code and BoltzTraP2 26.3.1", "known_error": "In our tests on 28 metals, its plasma frequencies missed the measured ones by 13% in the median and were mostly too high, most of all in the magnets Fe and FeSn, at 1.7 and 2.6 times the measured."}, "notes": ["BoltzTraP2 interpolated the bands from 875 irreducible k-points. The sums over the Fermi surface are at 300 K, without spin–orbit coupling. The plasma frequency is Drude's, unscreened. All electrons are taken to have one mean free path λ, which isn't calculated. Correlations that make electrons heavier are left out."], "structure": {"cell": {"a": 3.522, "b": 13.609, "c": 12.481}, "sites": [["Nb", "4c", 0, 0.1965, 0.25], ["Se", "4c", 0, 0.8393, 0.25], ["Se", "8f", 0, 0.2901, 0.063], ["Se", "8f", 0, 0.4255, 0.6572]], "relaxed_in": "r²SCAN+rVV10", "starting_structure": "a calculated one from the Alexandria database"}, "values": {"plasma_frequency_eV": 3.33, "rms_fermi_velocity_1e5_m_per_s": 6.78, "resistivity_times_mean_free_path_1e-16_ohm_m2": 31.0, "lowest_plasma_frequency_eV": 0.82, "highest_plasma_frequency_eV": 4.29, "resistivity_times_mean_free_path_along_best_axis_1e-16_ohm_m2": 20.5, "resistivity_times_mean_free_path_along_worst_axis_1e-16_ohm_m2": 370}, "ground_state": {"method": "r²SCAN+rVV10", "program": "dft", "energy_above_hull_meV_per_atom": 61, "magnetic_order": "none"}, "notes_on_the_results": {"notes": ["The plasma frequency is 4.29 eV along c, 3.78 along a and 0.82 along b, with a root mean square of 3.33. On their own k-mesh, these sums have 0.23 states per eV and atom at the Fermi level.", "The resistivity times λ is 20.5 × 10⁻¹⁶ Ω m² along c, 22.1 along a and 370 along b, with a harmonic mean of 31.0."]}, "run_times": {"this_property": ["r²SCAN+rVV10 single point with band energies, 7 runs (12 atoms, 180 k-points): from 13 s (bands at 68 k-points) to 43 s (bands at 875 k-points) on 16 vCPUs (AMD EPYC), summing to 2.9 min.", "BoltzTraP2, band interpolation and Boltzmann transport, 4 runs (12 atoms, 5 bands): from 3 s (68 irreducible k-points) to 5 s (875 irreducible k-points) on 4 vCPUs (Intel Xeon), summing to 14 s.", "Together these used 47 vCPU-minutes."]}}